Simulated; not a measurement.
{"material": "amorphous Hf₇₅Ti₂₅ oxide", "family": "amorphous high-κ oxides", "design": {"base": "Hf", "second": "Ti", "second_percent": 25, "third": null, "third_percent": 0, "fourth": null, "fourth_percent": 0, "nitrogen": 0}, "nominal_atomic_percent": {"Hf": 25.0, "O": 66.67, "Ti": 8.33}, "method": "The learned potential PET-MAD-S 1.6 cooled 6 melts of about 100 atoms (starting temperature 4100 to 4400 K) at 90 to 96 K/ps, with its pressure corrected to DFT's, to 45% of their starting temperature, and then to 300 K in a few ps. r²SCAN+rVV10 then relaxed each glass's atoms and volume at 0 K. Springs kept the hot anions from pairing. So fast a quench leaves more disorder than a real glass has, and the composition may really crystallise or unmix. VASP then calculated the cells in r²SCAN+rVV10 at one k-point, without spin. A cell counts as relaxed if no force is over 0.15 eV/Å. A learned potential proposes how the ions follow a strain or a field, and directions in which it slides are pinned. That can leave one cell's modulus a fifth too high. The moduli are Voigt's averages, an upper bound. Neighbours are counted within 1.32 times the cation's usual distance to its three nearest anions, and their means are over the cations. The mean bond length averages each kind of bond's median. The formation energy is from the elements' crystals and molecules, whose runs had their own cutoff and k-meshes, with no correction. The electrons' responses are plain r²SCAN's. The spectrum is of independent electrons on a finer mesh, with the empty bands raised by HSE06's shift. Tauc's line is fitted where α is 30,000 to 200,000 per cm, and no gap is given where it ends well below the cells' lowest transitions. The index is at 633 nm, from ε∞ in a finite field, with that spectrum's dispersion.", "check_against_measurements": {"summary": "Against measurements on dense films and bulk glasses of oxides and oxynitrides, this method's mean error, and its root-mean-square error in a change, were: density 1% low and 5% (45 cases); Young's modulus 18% low and 21% (29 cases); index 1% high and 3% (34 cases); dielectric constant κ 3% low and 37% (76 cases); Tauc gap 13% low and 23% (31 cases, and 1 with no value). Over amorphous materials of all sorts, they were 1% high and 2% for 50 bond lengths, and 1% high and 13% for 53 coordination numbers. No formation energy or thermal conductivity was compared.", "properties": {"density": {"bar": "met", "least_change_taken_as_resolved": "12%"}, "Young's modulus": {"bar": "missed, with an error in a change of 21% (23% among films), against a bar of 11% and 64% for predicting no change", "least_change_taken_as_resolved": "26%"}, "refractive index": {"bar": "missed, with an error in a change of 4.1% among films, against a bar of 3.5% and 19% for predicting no change", "least_change_taken_as_resolved": "7%"}, "dielectric constant κ": {"bar": "missed, with an error in a change of 37% (45% among films), against a bar of 15% and 90% for predicting no change", "least_change_taken_as_resolved": "57%"}, "Tauc gap": {"bar": "missed, with an error in a change of 23%, against a bar of 9% and 39% for predicting no change", "least_change_taken_as_resolved": "26%"}, "mean bond length": {"bar": "missed, with an error in a change of 2.7% among films, against a bar of 2% and 22% for predicting no change", "least_change_taken_as_resolved": "4%"}, "mean coordination number": {"bar": "missed, with an error in a change of 13% (15% among films), against a bar of 10% and 69% for predicting no change", "least_change_taken_as_resolved": "17%"}}}, "density_g_per_cm3": {"mean": 8.208, "standard_error": 0.022, "cells": 6}, "youngs_modulus_gpa": {"mean": 144.865, "standard_error": 4.928, "cells": 6}, "refractive_index": {"mean": 2.168, "standard_error": 0.009, "cells": 4}, "static_dielectric_constant": {"mean": 20.583, "standard_error": 0.429, "cells": 4}, "tauc_gap_ev": {"mean": 4.275, "standard_error": 0.075, "cells": 4}, "mean_coordination": {"mean": 6.265, "standard_error": 0.02, "cells": 6}, "mean_bond_length_angstrom": {"mean": 2.071, "standard_error": 0.002, "cells": 6}, "formation_energy_ev_per_atom": {"mean": -3.62, "standard_error": 0.007, "cells": 6}, "reuss_lower_bound_on_youngs_modulus_gpa": 130.566, "neighbours": {"Hf": {"O": {"number": 6.527, "median_distance_angstrom": 2.109}}, "O": {"Hf": {"number": 2.448, "median_distance_angstrom": 2.109}, "Ti": {"number": 0.685, "median_distance_angstrom": 1.935}}, "Ti": {"O": {"number": 5.48, "median_distance_angstrom": 1.935}}}, "spectrum": {"note": "Near and below the gap it includes the defect states that so fast a quench leaves.", "photon_energy_ev": [3.3, 3.8, 4.3, 4.8, 5.3, 5.8, 6.3, 6.8, 7.3], "epsilon_2": [0.0, 0.006, 0.042, 0.397, 1.304, 2.184, 2.786, 3.286, 4.188]}, "notes_on_the_results": {"remarks": ["HSE06's highest filled and lowest empty levels at Γ, which may be a defect's, lie 4.43, 3.58, 4.22, 4.40 eV apart in the cells. It puts the six levels on each side of the gap 1.23 eV further apart, on average, than r²SCAN does.", "Tauc's line is fitted to the cells' mean r²SCAN spectrum of independent electrons, raised by that much, where α is 30,000 to 200,000 cm⁻¹. α first reaches 10,000 cm⁻¹ at 4.50 eV and 100,000 cm⁻¹ at 5.15 eV.", "The cells' own indices are 2.149, 2.188, 2.157, 2.178, and those cells' mean density is 8.183 g/cm³."]}, "run_times": ["melt and quench on the learned potential PET-MAD-S 1.6, 3 runs (99 atoms): 8,098 to 8,302 s each on 4 vCPUs (AMD EPYC).", "r²SCAN+rVV10 relaxation in VASP, 6 runs (99 to 102 atoms): 374 to 1,012 s each on 16 vCPUs (AMD EPYC, Intel Xeon).", "r²SCAN response to a field in VASP, 4 runs (99 to 102 atoms): 956 to 1,934 s each on 16 vCPUs (AMD EPYC, Intel Xeon).", "r²SCAN+rVV10 force constants in VASP, 4 runs (99 to 102 atoms): 740 to 2,496 s each on 16 vCPUs (AMD EPYC, Intel Xeon).", "r²SCAN+rVV10 elastic constants in VASP, 6 runs (99 to 102 atoms): 1,173 to 2,904 s each on 16 vCPUs (AMD EPYC, Intel Xeon).", "HSE06 levels in VASP, 4 runs (99 to 102 atoms): 217 to 335 s each on 16 vCPUs (AMD EPYC).", "r²SCAN optical spectrum in VASP, 4 runs (99 to 102 atoms): 541 to 1,222 s each on 16 vCPUs (AMD EPYC, Intel Xeon).", "melt and quench on the learned potential PET-MAD-S 1.6 (with VASP's single points, to correct its pressure), 3 runs (99 to 102 atoms): 5,601 to 9,402 s each on 4 vCPUs (AMD EPYC, Intel Xeon)."]}